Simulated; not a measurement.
{"formula": "ZnTe", "space_group": "F-43m", "property": "second-order optical susceptibility", "method": {"name": "r²SCAN perturbation theory to third order, for the electrons at low frequency with the ions held, on the structure from r²SCAN+rVV10", "program": "The DFT code, with our own scripts for the figures over directions", "known_error": "In our tests on 17 crystals with gaps over 1.5 eV in r²SCAN, a main entry was typically 15% from the one measured with infrared light and at worst 3 times it, in NaNO₂, and small entries were far rougher."}, "notes": ["The response has local fields but no excitons, and keeps r²SCAN's own gap, which is about 1.9 eV on its k-mesh, though a mesh can miss the band edges.", "d is half of χ⁽²⁾, in Voigt's notation with x, y and z along a, b and c. Symmetry, and Kleinman's at low frequency, gives the entries that aren't listed, and all change sign in the inverted crystal.", "A powder's d is Kurtz and Perry's root mean square over orientations, which ignores phase matching. The largest d is a size, without its sign.", "A direction in square brackets is a lattice vector's.", "The values leave out spin–orbit coupling.", "The remaining notes are on the crystal's structure and ground state.", "The gap in r²SCAN+rVV10 is typically 20 to 30% too narrow, by our tests.", "With spin–orbit coupling a gap in r²SCAN+rVV10 is usually too narrow, so it needn't be nearer the real one than the gap without."], "structure": {"cell": {"a": 6.082}, "sites": [["Zn", "4a", 0, 0, 0], ["Te", "4c", 0.25, 0.25, 0.25]], "relaxed_in": "r²SCAN+rVV10", "starting_structure": "a measured one from the Crystallography Open Database"}, "values": {"powder_d_pm_per_V": 45.0, "largest_d_with_pump_and_harmonic_polarised_alike_pm_per_V": 61.5, "light_polarised_for_that_d": "along [111]", "d_pm_per_V": {"d14": 53.3}, "refractive_index": 2.798, "miller_ratio_pm_per_V": 0.141}, "measured": ["Measured: refractive index 2.98 (visible).", "Measured: refractive index 3.1 (300 K, near band gap, long-wavelength side).", "Measured: refractive index 2.7 (cubic, at 10600 nm)."], "ground_state": {"method": "r²SCAN+rVV10", "program": "dft", "energy_above_hull_meV_per_atom": 0, "magnetic_order": "none"}, "notes_on_the_results": {"notes": ["Miller's ratio is the powder's d over the cube of the mean linear susceptibility. The run bounds its own numerical error at 1.01 pm/V in an entry of d."]}, "run_times": {"this_property": ["r²SCAN DFPT Raman tensors and χ⁽²⁾ with their ground state (2 atoms, 6×6×6 k-mesh, 8×8×8 k-mesh for the field's response in a reduced basis): 41 s on 16 vCPUs (AMD EPYC)."]}}